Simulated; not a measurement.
{"formula": "ZnGa2Sn", "space_group": "Cmcm", "property": "electric field gradients and quadrupole couplings", "method": {"name": "r²SCAN", "program": "dft", "known_error": "In our tests on 74 crystals, 83 quadrupole couplings of various elements lay typically 10% from the measured ones, and within 25% four times in five, though small ones can be far off."}, "notes": ["The gradients are for atoms at rest. Vzz is the tensor's principal value of largest size. A coupling is the size of eQVzz/h, for the isotope's tabulated quadrupole moment Q (Stone, IAEA, INDC(NDS)-0833, 2021).", "Spin–orbit coupling is left out, which can move the gradients at and beside Sn. In our tests it moved some heavy elements' by next to nothing, and Bi's in Bi₂Se₃ by over half.", "The remaining notes are on the crystal's structure and ground state.", "r²SCAN puts grey tin, the reference for Sn, about 0.1 eV per atom too far below white tin, the metal (against the real difference in Mehl et al., arXiv:2010.07168). So a metal's formation energy can be about 0.1 eV too high for each Sn atom, as our fit to measured intermetallics also finds, with a wide scatter. That changes its energy above the hull only where elemental Sn is a competing phase."], "caution": "Some of these results are doubtful; see the notes after them.", "structure": {"cell": {"a": 4.25, "b": 10.983, "c": 6.806}, "sites": [["Zn", "4c", 0, 0.2288, 0.25], ["Ga", "8f", 0, 0.3735, 0.5485], ["Sn", "4c", 0, 0.9609, 0.25]], "relaxed_in": "r²SCAN", "starting_structure": "a calculated one from the Alexandria database"}, "values": {"sites": {"Zn": {"Vzz_1e21_V_per_m2": 1.24, "asymmetry": 0.47, "isotope": "67Zn", "quadrupole_coupling_size_MHz": 3.66, "highest_NQR_line_MHz": 1.06}, "Ga": {"Vzz_1e21_V_per_m2": -2.99, "asymmetry": 0.41, "Vzz_axis": "at 14° to its shortest bond (to Zn)", "isotope": "69Ga", "quadrupole_coupling_size_MHz": 12.4, "highest_NQR_line_MHz": 6.35}, "Sn": {"Vzz_1e21_V_per_m2": 1.0, "asymmetry": 0.08}}}, "ground_state": {"method": "r²SCAN", "program": "dft", "energy_above_hull_meV_per_atom": 155, "magnetic_order": "none"}, "notes_on_the_results": {"notes": ["By Löwdin's projections, Ga's p orbital along the axis of Vzz holds 0.79 electrons, and the two across it 0.72 each on average. These counts move charge from anions to cations, so they compare only between sites with like neighbours, and to about 0.03 electron. In our tests an imbalance of under 0.2 electron followed the gradient poorly.", "At Zn and Sn, a coarser mesh of k-points may change the gradient by up to a quarter, or by 0.04 × 10²¹ V/m² where it is small."]}, "run_times": {"this_property": ["r²SCAN single point with electric field gradients, 2 runs (8 atoms): 14 s (1,344 k-points) and 23 s (2,700 k-points) on 16 vCPUs (AMD EPYC).", "r²SCAN single point (8 atoms, 600 k-points): 34 s on 4 vCPUs (AMD EPYC).", "Together these used 12 vCPU-minutes."]}}